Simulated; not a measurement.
{"formula": "Cs3EuF7", "space_group": "Cm", "property": "band gap", "method": {"name": "HSE06, without phonons or spin–orbit coupling", "program": "dft", "known_error": "We have no test on trivalent europium, whose empty 4f level may set the gap, and in our tests on three chalcogenides of divalent europium, whose gaps start from 4f levels, HSE06 was 1 to 1.5 eV narrower than the measured gap."}, "notes": ["The least direct gap is taken within one spin.", "HSE06's band edges were sought on its k-mesh, at points where the ground state's bands lie at or near their edges, and where its own levels pointed to a narrower gap. So a place that symmetry doesn't fix is usually taken from those bands, and is only rough.", "HSE06 with spin–orbit coupling isn't set up here for magnets.", "Spin–orbit coupling, which is left out, splits a partly filled f shell, and may change this gap markedly.", "Coordinates of k are in the reciprocal axes of the conventional cell.", "The remaining notes are on the crystal's structure and ground state.", "r²SCAN puts Eu's filled 4f levels too high, which narrows the gap of a compound of divalent Eu or closes it, and its volume can be 5% too small. It also binds trivalent Eu too weakly, by about 0.6 eV for each Eu atom beyond its usual error, in our test against measurement.", "r²SCAN can choose the wrong magnetic order, or give one to a crystal that really has none."], "caution": "The crystal's structure or ground state is in some doubt; see the notes after the results.", "structure": {"cell": {"a": 9.455, "b": 8.89, "c": 7.676, "beta": 125.14}, "sites": [["Cs", "2a", 0, 0, 0], ["Cs", "4b", 0.0059, 0.2617, 0.4939], ["Eu", "2a", 0.5439, 0, 0.0235], ["F", "2a", 0.3725, 0, 0.1318], ["F", "2a", 0.6293, 0, 0.8056], ["F", "2a", 0.8391, 0, 0.2296], ["F", "4b", 0.1323, 0.2992, 0.2266], ["F", "4b", 0.3838, 0.1729, 0.7887]], "relaxed_in": "r²SCAN", "starting_structure": "a guess, made by putting other elements into another crystal's structure, and relaxing or resizing it with learned potentials"}, "values": {"band_gap_eV": 0.83, "gap_type": "indirect, but nearly direct", "valence_top_at": "zone-boundary point k = (0, 1, 0)", "conduction_bottom_at": "near k = (0, 0.54, 0.01)", "least_direct_gap_eV": 0.85, "least_direct_gap_at": "near k = (0, 0.71, 0.01)", "band_gap_with_spin_orbit_eV": null}, "ground_state": {"method": "r²SCAN", "program": "dft", "energy_above_hull_meV_per_atom": 5, "band_gap_eV": 0.26, "magnetic_order": "ferromagnetic", "kind_of_order_is_decided_in_this_method": false}, "notes_on_the_results": {"notes": ["Both edges belong to the majority spin.", "The remaining notes are on the crystal's structure and ground state.", "Its Eu has a moment of about 6 μB, which marks it as trivalent, or nearly so. The real trivalent ion has no moment in its ground state, since its orbital moment, which is left out here, cancels its spin. r²SCAN also puts its one empty majority-spin 4f level at or just above the Fermi level, which closes any real gap or makes it far too narrow.", "The magnetic order is undecided, since the lowest states are too close to rank with confidence."]}, "run_times": {"this_property": ["HSE06 single point with band energies, 3 runs (11 atoms, 32 k-points, spin-polarised): from 54 s (bands at 5 k-points) to 1.9 min (bands at 16 k-points) on 16 vCPUs (Intel Xeon), summing to 3.8 min.", "PBEsol+U single point, 2 runs (11 atoms, 12 k-points, spin-polarised): 7 to 8 s each on 4 vCPUs (AMD EPYC).", "PBEsol+U search for the lowest filling of the orbitals (11 atoms, 12 k-points, spin-polarised, light settings): 42 s on 4 vCPUs (AMD EPYC).", "Together these used 64 vCPU-minutes."]}}